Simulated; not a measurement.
{"formula": "In2SiF6", "space_group": "Fm-3m", "property": "spin–orbit splittings at the band edges", "method": {"name": "r²SCAN with spin–orbit coupling", "program": "dft", "known_error": "In our tests on 11 semiconductors with no atom heavier than tellurium, r²SCAN's split-off energies were typically 5% under the measured ones (in Carrier and Wei, arXiv:cond-mat/0403409), while its gaps are usually too narrow, and its spin splittings have had only one test against measurement (Sakano et al., arXiv:1205.3005)."}, "notes": ["The bands, and so the gap, were made self-consistent with spin–orbit coupling, with no atom moved.", "The crystal has an inversion, which with time reversal keeps every level twofold, so no band's spins are split.", "The remaining notes are on the crystal's structure and ground state.", "The gap of a halide in r²SCAN is typically 25 to 35% too narrow, by our tests."], "caution": "The crystal's structure or ground state is in some doubt; see the notes after the results.", "structure": {"cell": {"a": 8.439}, "sites": [["In", "8c", 0.25, 0.25, 0.25], ["Si", "4a", 0, 0, 0], ["F", "24e", 0.2014, 0, 0]], "relaxed_in": "r²SCAN", "starting_structure": "a calculated one, made by putting other elements into a structure from the Materials Project or the Crystallography Open Database and relaxing it with the learned potential PET-OMat"}, "values": {"r²SCAN_gap_without_the_coupling_eV": 4.09, "r²SCAN_gap_with_the_coupling_eV": 4.06, "valence_top_at": "X", "conduction_bottom_at": "X", "valence_spin_splitting_meV": 0, "valence_spin_splitting_coefficient_α_eV_Å": 0, "conduction_spin_splitting_meV": 0, "conduction_spin_splitting_coefficient_α_eV_Å": 0}, "ground_state": {"method": "r²SCAN", "program": "dft", "energy_above_hull_meV_per_atom": 23, "magnetic_order": "none"}, "notes_on_the_results": {"notes": ["Without the coupling, neither edge is a threefold level that lies clear of the other bands, so no split-off energy is given.", "The remaining notes are on the crystal's structure and ground state.", "The crystal lies 23 meV per atom above another structure of this formula, one built by analogy with a form of In₂TiF₆, in space group Fmmm."]}, "run_times": {"this_property": ["r²SCAN+SOC single point with band energies (9 atoms, 4×4×4 k-mesh, with a search for the band edges over many further k-points): 7 s on 16 vCPUs (AMD EPYC)."]}}